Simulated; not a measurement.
{"formula": "Li3Sr2IrO6", "space_group": "P-1", "property": "altermagnetism and spin splitting", "method": {"name": "r²SCAN", "program": "dft", "known_error": "Its classing of a given order agreed with a second analysis for all 137 antiferromagnets in our tests, so it is as sure as the calculated order and structure."}, "notes": ["These values belong to the calculated collinear order, which may well not be the real one, and another order would have others.", "In the calculated order, spins are parallel out to 5.20 Å, and opposed in all of the Ir–Ir pairs at 5.63 Å and in half at 6.08 Å. The real crystal's pattern can be another.", "The values leave out spin–orbit coupling.", "The remaining notes are on the crystal's structure and ground state.", "With spin–orbit coupling a gap in r²SCAN is usually too narrow, so it needn't be nearer the real one than the gap without.", "The magnetic orders were compared without spin–orbit coupling, which is strong on Ir, and can change which is lowest.", "r²SCAN can choose the wrong magnetic order, or give one to a crystal that really has none."], "caution": "The crystal's structure or ground state is in some doubt; see the notes after the results.", "structure": {"cell": {"a": 5.202, "b": 5.629, "c": 6.076, "alpha": 62.53, "beta": 79.98, "gamma": 71.63}, "sites": [["Li", "1a", 0, 0, 0], ["Li", "2i", 0.0041, 0.6075, 0.7888], ["Sr", "2i", 0.4709, 0.8447, 0.3409], ["Ir", "1e", 0.5, 0.5, 0], ["O", "2i", 0.2436, 0.8421, 0.748], ["O", "2i", 0.2659, 0.5444, 0.2713], ["O", "2i", 0.2672, 0.278, 0.9853]], "relaxed_in": "r²SCAN", "starting_structure": "a guess, made by putting other elements into a structure that a learned potential had relaxed, and scaling its cell"}, "values": {"is_altermagnet": false, "largest_spin_moment_within_a_sphere_μB": 0.86}, "ground_state": {"method": "r²SCAN", "program": "dft", "energy_above_hull_meV_per_atom": 106, "magnetic_order": "antiferromagnetic", "kind_of_order_is_decided_in_this_method": false}, "notes_on_the_results": {"notes": ["It isn't an altermagnet, since a translation takes one spin's atoms to the other's, which makes the two spins' bands the same at every k-point. None of the orders that were searched is one.", "The remaining notes are on the crystal's structure and ground state.", "The crystal's relaxation began in space group C2/m with 12 atoms in the primitive cell, and didn't keep that symmetry.", "The magnetic order is undecided, since the lowest states are too close to rank with confidence.", "The gap depends on the order: in r²SCAN and on the same k-points, another state, with a net moment of 2.0 μB per formula unit, has a gap that is 0.07 eV narrower.", "Without a U, the gap in r²SCAN of a compound with moments on an open d shell can be several times too narrow.", "By the formula's charges, its Ir has four 5d electrons, and in an octahedron spin–orbit coupling usually leaves such an ion with no moment (J = 0). So the real crystal may well have no moments on Ir, and no order of them. In our tests K₂OsBr₆ and Ba₂YIrO₆ kept their moments even with the coupling, though both are really non-magnetic (Warzanowski et al., doi:10.1103/PhysRevB.108.125120, 2023; and Hammerath et al., arXiv:1707.06027, 2017)."]}}